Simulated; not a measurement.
{"formula": "SrV3O7", "space_group": "Pnma", "property": "pair of antisites", "of": {"defect": "Sr and V on each other's sites", "ends_as": "another defect, in which an exchanged atom lies far from the site that it was given", "charge": 0}, "method": {"name": "r²SCAN+U (U = 1 eV on V) supercell, relaxed in a fixed cell", "program": "dft", "known_error": "It wasn't checked against measurement; in seven tests a larger cell changed it by up to 0.34 eV, and may change it by more where the two atoms aren't neighbours or leave their sites."}, "notes": ["Two nearby atoms of unlike elements, from among Sr and V, were exchanged in an antiferromagnetic supercell of 88 atoms that repeats every 10.6 Å, and all atoms were relaxed in the fixed cell.", "Only the neutral defect was calculated, though in a crystal with a gap a charged one may cost less.", "An element's sites are numbered in the order in which the structure lists them.", "The remaining notes are on the crystal's structure and ground state.", "r²SCAN+U can choose the wrong magnetic order, or give one to a crystal that really has none.", "A U can give moments to a compound with one d electron that really has none, as it does the metal SrVO₃, and VO₂, whose ions really pair."], "caution": "Some of these results are doubtful; see the notes after them.", "structure": {"cell": {"a": 10.928, "b": 10.469, "c": 5.28}, "sites": [["Sr", "4c", 0.0726, 0.25, 0.2201], ["V", "4c", 0.2929, 0.25, 0.7257], ["V", "8d", 0.1897, 0.5178, 0.7308], ["O", "4c", 0.4414, 0.25, 0.7173], ["O", "8d", 0.0457, 0.5518, 0.7413], ["O", "8d", 0.2272, 0.1201, 0.4919], ["O", "8d", 0.2314, 0.1203, 0.9649]], "relaxed_in": "r²SCAN+U (U = 1 eV on V)", "starting_structure": "a calculated one from the Materials Project"}, "values": {"energy_to_exchange_two_nearby_atoms_eV": 2.13}, "ground_state": {"method": "r²SCAN+U", "program": "dft", "energy_above_hull_meV_per_atom": 10, "magnetic_order": "antiferromagnetic"}, "notes_on_the_results": {"notes": ["The cheapest pair is Sr–V1 (3.55 Å), whose exchange takes 2.13 eV.", "The exchanged V ends 1.0 Å from the site that it was given, so the energy is that of what the swap turns into, and not of a plain pair of antisites. The distances that shorten by 0.4 Å or more, to under 3.6 Å, are 1 O–V from 2.72 to 1.60 Å, 1 O–V from 3.85 to 1.64 Å, 2 O–V from 2.58 to 2.01 Å, 2 O–V from 2.45 to 2.01 Å, 2 O–Sr from 3.85 to 2.69 Å, 1 O–Sr from 3.30 to 2.71 Å and 21 more, which may include new bonds. Besides, 2 V and 7 O move by 0.6 to 1.2 Å.", "The exchanged atoms' moments: V +0.7 μB, against +0.7 on its own site. Each is counted in a sphere whose size follows the atom's shortest bond, so part of a change can come from that. The crystal's gap in r²SCAN+U is 2.24 eV, and the swap leaves 6.0 empty states in it, about 1.8 eV above the valence band. Its filled levels lie up to about 0.1 eV above the valence band.", "With a U, electrons can settle in several states. Those beside the swap weren't fully searched, and no start moved an electron between atoms, so a lower state may have been missed.", "A learned potential (PET-OMat) gave DFT its first guesses, and found no other low minimum by pushing the atoms around this pair, leaving aside any in which it goes back. Also relaxed: Sr–V2 (3.77 Å) from a pushed guess, 0.20 eV higher; Sr–V1 (3.86 Å), 0.44 eV higher; Sr–V2 (3.77 Å) from its first guess, 0.51 eV higher; Sr–V2 (4.02 Å), 1.69 eV higher. Further pairs were relaxed only with that potential, which puts Sr–V1 (3.59 Å) and Sr–V2 (3.56 Å) higher, though it can misrank them."]}, "run_times": {"this_property": ["The learned potential PET-OMat, relaxations of a supercell with an antisite pair (88 atoms, 6 defect positions): 3.7 min on 16 vCPUs (AMD EPYC).", "r²SCAN+U relaxation in a fixed cell, 7 runs (88 atoms, 6 k-points, spin-polarised): from 88 s (6 steps) to 8.3 min (10 steps) on 16 vCPUs, summing to 33 min.", "r²SCAN+U single point, 9 runs (spin-polarised): from 19 s (44 atoms, 12 k-points) to 2.7 min (88 atoms, 3×3×3 k-mesh) on 16 vCPUs (AMD EPYC), summing to 12 min.", "Together these used 13 vCPU-hours.", "Its runs, timed or not, include those on the perfect crystal."]}}